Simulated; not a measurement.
{"formula": "Mg3ZnS4", "space_group": "P-43m", "property": "vacancy", "of": {"defect": "Zn vacancy", "charge": 0}, "method": {"name": "r²SCAN supercell, relaxed in a fixed cell", "program": "dft", "known_error": "In 25 pure metals the vacancy's energy was 0.3 eV from the measured one on average and up to 1.1 eV off, and five vacancies other than O's in compounds with a gap were 0.2 to 1.1 eV too low; no alloy or metallic compound was checked, and of magnetic compounds only two oxides, whose O vacancies were 0.3 and 0.9 eV too high."}, "notes": ["It is in a supercell of 64 atoms that repeats every 11.2 Å.", "In the compound the chemical potential of Zn is at most its element's, and wherever it is lower, the vacancy costs less by as much.", "Only the neutral defect was calculated, though in a crystal with a gap a charged one may cost less.", "The remaining notes are on the crystal's structure and ground state.", "The gap in r²SCAN is typically 20 to 30% too narrow, by our tests."], "values": {"formation_energy_with_its_atom_put_in_its_element_eV": 5.32, "the_same_with_no_atom_moved_eV": 5.41, "element_as": "hcp Zn (space group P6_3/mmc)", "change_of_net_moment_muB": 2.0}, "structure": {"cell": {"a": 5.594}, "sites": [["Mg", "3c", 0, 0.5, 0.5], ["Zn", "1a", 0, 0, 0], ["S", "4e", 0.2437, 0.2437, 0.2437]], "relaxed_in": "r²SCAN", "starting_structure": "a calculated one from the Alexandria database"}, "ground_state": {"method": "r²SCAN", "program": "dft", "energy_above_hull_meV_per_atom": 35, "magnetic_order": "none"}, "notes_on_the_results": {"notes": ["Relaxing moves the nearest atoms: 4 S by 0.15 Å outwards.", "The crystal's gap in r²SCAN is 3.58 eV, and the vacancy leaves 1.0 electrons in it, about 0.3 eV above the valence band, and 2.0 empty states in it, about 0.4 eV above the valence band.", "A learned potential (PET-OMat) gave DFT its first guess, and found no other low minimum by pushing the atoms around this vacancy. A further starting structure for DFT had a new bond between two of the vacancy's anions. That gave no clearly lower form. Also relaxed: the same site from a starting structure with bonded anions, 0.12 eV higher (its largest move is S's 0.88 Å, its shortest new contact is S–S at 2.13 Å and its highest filled level lies about 0.7 eV above the valence band). A hybrid might put the form with bonded anions lowest, since a functional without exact exchange favours holes that are spread out. HSE with 34.5% exact exchange and spin–orbit coupling puts the Te–Te pair of CdTe's Cd vacancy 0.52 eV under the tetrahedral form (Kavanagh et al., arXiv:2103.00984)."]}, "run_times": {"this_property": ["The learned potential PET-OMat, relaxations of a supercell with a vacancy (63 atoms, 1 defect position): 34 s on 16 vCPUs (Intel Xeon).", "r²SCAN relaxation in a fixed cell, 4 runs (4 k-points): from 13 s (63 atoms, 6 steps) to 20 s (63 atoms, spin-polarised, 4 steps) on 16 vCPUs (AMD EPYC), summing to 64 s.", "r²SCAN single point, 5 runs: from 6 s (8 atoms, 32 k-points) to 49 s (63 atoms, 4 k-points, spin-polarised) on 4 vCPUs (AMD EPYC), summing to 2.3 min.", "r²SCAN single point, 6 runs (63 atoms): from 17 s (4 k-points, spin-polarised) to 29 s (3×3×3 k-mesh) on 16 vCPUs (AMD EPYC), summing to 2.2 min.", "Together these used 70 vCPU-minutes.", "Its runs, timed or not, include those on the perfect crystal, but not any shared ones behind its element's energy."]}}